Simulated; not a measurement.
{"formula": "MnCo5", "space_group": "Cmmm", "property": "optical response and colour of a metal", "method": {"name": "r²SCAN", "program": "dft", "known_error": "In our tests on 21 metals, its reflectance near 633 nm missed the measured one by 4 percentage points in the median, but by 19 to 28 in copper, TiN and AuAl₂, and in an earlier test by 38 in VN."}, "notes": ["The spectrum is that of independent particles, without local fields or spin–orbit coupling. The free electrons' damping isn't calculated, but taken as 0.1 eV. The transitions between bands are smeared by 0.1 eV, and their lifetimes, which would smooth peaks and dips, are left out.", "A reflectance is a flat surface's at normal incidence, and the colour is that of its mirror reflection in daylight. They and ε are means over polarisations. The film is free-standing and has that mean ε, and the sunlight is AM1.5G. The sphere is far smaller than the wavelength, and a value for a range is a mean over photon energy. The dip is the lowest clear local minimum from 390 to 750 nm, and its place is only rough.", "These are the figures of the magnetic order that is given, and can change much with that order. The plasma energy and colour can be far off if the moments are false.", "The lowest plasmon is taken as the first energy at which ε₁ rises through zero with an ε₂ under 2, or under 5 if that zero is sharp. The strongest peak of energy loss can lie far higher. Over 8 eV ε₁ often grazes zero, so the plasmon can be many eV wide, and another zero could have counted. Its energy hasn't been tested against measurement.", "The remaining notes are on the crystal's structure and ground state.", "r²SCAN can give a metal moments that are too large, or that the real one lacks, and can choose the wrong order."], "caution": "The crystal's structure or ground state is in some doubt; see the notes after the results.", "values": {"unscreened_plasma_energy_of_free_electrons_eV": 6.35, "least_unscreened_plasma_energy_over_polarisations_eV": 5.88, "polarisation_of_plasmon_and_onset": "along c", "lowest_plasmon_eV": 15.53, "interband_onset_eV": null, "reflectance_percent": {"450 nm": 57, "550 nm": 57, "633 nm": 53, "650 nm": 53}, "permittivity_at_633_nm": {"ε1": 1.2, "ε2": 21}, "dip_in_reflectance": {"wavelength_nm": 700, "reflectance_percent": 52}, "interband_ε2": {"0.5 eV": 60, "0.75 eV": 28, "1 eV": 20, "1.25 eV": 16, "1.5 eV": 15, "2 eV": 21, "3 eV": 17, "5 eV": 5.4}, "colour_CIELAB": {"L*": 80, "a*": -2, "b*": -1, "C*": 2}, "sunlight_absorbed_by_an_opaque_piece_percent": 35, "daylight_through_a_10_nm_film_percent": 20, "width_of_hyperbolic_range_eV": 0.0, "absorption_of_a_small_sphere_in_water_um2_per_um3": {"400 to 700 nm": 13, "700 to 1350 nm": 6.2}, "mean_interband_ε2_from_800_to_2500_nm": 25}, "structure": {"cell": {"a": 2.819, "b": 12.047, "c": 4.01}, "sites": [["Mn", "2a", 0, 0, 0], ["Co", "2c", 0.5, 0, 0.5], ["Co", "4i", 0, 0.3308, 0], ["Co", "4j", 0, 0.1662, 0.5]], "relaxed_in": "r²SCAN", "starting_structure": "a calculated one from the Alexandria database"}, "ground_state": {"method": "r²SCAN", "program": "dft", "energy_above_hull_meV_per_atom": 0, "magnetic_order": "ferromagnetic"}, "notes_on_the_results": {"notes": ["The free electrons' plasma energy is 6.35 eV (6.4 along a, 5.9 along b and 6.7 along c). The plasmon is given for light polarised along c, where the crystal conducts best. That polarisation's ε₁ first rises through zero at 1.81 eV, but with an ε₂ of 19 that is too damped to count as a plasmon. The lowest zero that is sharp, or has little loss, is the plasmon at 15.53 eV.", "Up to 8 eV, the mean ε₂ of the transitions between bands has a local peak of 22 at 2.2 eV. For light polarised along c, the ε₂ of the transitions between bands is already over 1 at 0.3 eV, the lowest energy that is looked at, so no onset is given. A clear window, in which it stays under 1 just above the plasmon, is looked for only where the plasmon lies under 5 eV.", "At 633 nm, depending on the polarisation, it reflects 54% along a, 52% along b and 54% along c, a contrast of 3 points by the unrounded values.", "The absorption of a small sphere of it in water has no strong, clear peak between 0.5 and 5 eV, but rises to 99 μm² per μm³ by 5 eV. The sphere's plasmon needs ε₁ near −3.5 and a small ε₂.", "From 2.01 eV to 2.27 eV, ε₁ is negative for one polarisation and positive for another, and that is the widest of several such stretches. But to count as hyperbolic it has to be larger in size than ε₂ in both, and no such range is 0.05 eV wide. Within that stretch it comes nearest at 2.17 eV, where ε is −1.6 + 23i along a, 2.0 + 22i along b and −1.9 + 22i along c.", "The remaining notes are on the crystal's structure and ground state.", "The crystal's relaxation moved far from the starting structure.", "The crystal's relaxation began in space group Amm2 with 6 atoms in the primitive cell, and ended within 0.03 Å of the higher symmetry of space group Cmmm."]}, "run_times": {"this_property": ["r²SCAN single point with independent-particle optics (6 atoms, 1,296 k-points, 111 bands, k·p interpolation between the k-points, spin-polarised): 5.3 min on 4 vCPUs (AMD EPYC)."]}}